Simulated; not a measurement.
{"formula": "V7Ni6", "space_group": "R-3m", "property": "plasma frequency and Fermi velocity", "method": {"name": "r²SCAN", "program": "The DFT code and BoltzTraP2 26.3.1", "known_error": "In our tests on 28 metals, its plasma frequencies missed the measured ones by 13% in the median and were mostly too high, most of all in the magnets Fe and FeSn, at 1.7 and 2.6 times the measured."}, "notes": ["BoltzTraP2 interpolated the bands from 396 irreducible k-points. The sums over the Fermi surface are at 300 K, without spin–orbit coupling. The plasma frequency is Drude's, unscreened. All electrons are taken to have one mean free path λ, which isn't calculated. Correlations that make electrons heavier are left out.", "These are the figures of the magnetic order that is given, and can change much with that order.", "The remaining notes are on the crystal's structure and ground state.", "r²SCAN can give a metal moments that are too large, or that the real one lacks, and can choose the wrong order.", "r²SCAN's large moments on V made several metals' volumes over 5% too large in our tests."], "values": {"plasma_frequency_eV": 1.53, "rms_fermi_velocity_1e5_m_per_s": 1.03, "resistivity_times_mean_free_path_1e-16_ohm_m2": 23.9, "lowest_plasma_frequency_eV": 1.39, "highest_plasma_frequency_eV": 1.59, "resistivity_times_mean_free_path_along_best_axis_1e-16_ohm_m2": 22.2, "resistivity_times_mean_free_path_along_worst_axis_1e-16_ohm_m2": 28.2}, "structure": {"cell": {"a": 4.665, "c": 25.034}, "sites": [["V", "3a", 0, 0, 0], ["V", "6c", 0, 0, 0.1639], ["V", "6c", 0, 0, 0.349], ["V", "6c", 0, 0, 0.4541], ["Ni", "18h", 0.1646, 0.8354, 0.7446]], "relaxed_in": "r²SCAN", "starting_structure": "a calculated one from the Open Quantum Materials Database"}, "ground_state": {"method": "r²SCAN", "program": "dft", "energy_above_hull_meV_per_atom": 27, "magnetic_order": "antiferromagnetic"}, "notes_on_the_results": {"notes": ["The plasma frequency is 1.59 eV in the ab plane and 1.39 along c, with a root mean square of 1.53. On their own k-mesh, these sums have 1.02 states per eV and atom at the Fermi level.", "The resistivity times λ is 22.2 × 10⁻¹⁶ Ω m² in the ab plane and 28.2 along c, with a harmonic mean of 23.9."]}, "run_times": {"this_property": ["r²SCAN single point with band energies, 5 runs (13 atoms, 578 k-points, spin-polarised): from 42 s (bands at 58 k-points) to 2.5 min (bands at 396 k-points) on 16 vCPUs, summing to 8.1 min.", "BoltzTraP2, band interpolation and Boltzmann transport, 3 runs (13 atoms, 22 bands): from 8 s (58 irreducible k-points) to 11 s (396 irreducible k-points) on 4 vCPUs (AMD EPYC), summing to 27 s.", "Together these used 2.2 vCPU-hours."]}}